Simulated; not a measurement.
{"formula": "Rb8SnO6", "space_group": "P6_3cm", "property": "relaxed structure and formation energy", "method": {"name": "r²SCAN+rVV10", "program": "dft"}, "notes": ["A learned potential took the relaxation's first steps, and DFT finished it. No distortion of lower symmetry was looked for, except any that an order of spins or orbitals brings, so the crystal may be unstable against one.", "The values with spin–orbit coupling rest on a further run, with no atom moved. All the others leave it out.", "The hull is built from a list of measured and predicted phases of these elements, in the same method. Most of those were relaxed by a learned potential and then loosely by DFT, which in a few left the potential's cell as it was.", "A label such as Rb1 counts that element's sites, in the structure's order.", "The formation energy is relative to bcc Rb, grey Sn and O₂ molecules.", "Our list of phases has no other structure of this formula, so none was compared.", "The relaxed crystal is itself among the listed phases, one from the Materials Project.", "The gap of an oxide of Zn, Cd, In or tetravalent Sn in r²SCAN+rVV10 is often half the real one."], "values": {"formation_energy_eV_per_atom": -1.431, "energy_above_hull_meV_per_atom": 24, "cohesive_energy_eV_per_atom": 3.24, "band_gap_eV": 1.62, "gap_is_direct": true, "least_direct_gap_eV": 1.62, "density_g_per_cm3": 4.19, "volume_Å3_per_atom": 23.72, "magnetic_order": "none", "formation_energy_with_spin_orbit_eV_per_atom": -1.43, "band_gap_with_spin_orbit_eV": 1.63, "least_direct_gap_with_spin_orbit_eV": 1.63, "dimensions_of_bonding": 3, "is_polar": true, "nearest_neighbours_Å": {"Sn–O": 1.97, "Rb–O": 2.75}, "neighbours": {"Rb1, Rb2 and Rb3": "4 O at 2.75 to 3.03 Å [RbO₄, with angles of 68 to 135°]", "Sn": "4 O (3 at 1.97 and 1 at 2.01 Å) [SnO₄ tetrahedron]", "O1": "1 Sn at 2.01 Å and 6 Rb (3 at 3.00 and 3 at 3.03 Å)", "O2": "7 Rb (3 at 2.75, 3 at 2.79 and 1 at 2.86 Å)", "O3": "1 Sn at 1.97 Å and 4 Rb (1 at 2.78, 1 at 2.81 and 2 at 2.83 Å)"}, "shortest_distances_of_other_pairs_Å": {"Rb–Rb": 3.29, "Rb–Sn": 3.55}, "lowest_mixture_of_other_formulas": [{"formula": "Rb4SnO4", "space_group": "P-1", "share_of_atoms": 0.6, "formation_energy_eV_per_atom": -1.677, "structure_is_from": "the Materials Project"}, {"formula": "Rb2O", "space_group": "Fm-3m", "share_of_atoms": 0.4, "formation_energy_eV_per_atom": -1.123, "structure_is_from": "the Materials Project"}], "energy_above_that_mixture_meV_per_atom": 24}, "structure": {"cell": {"a": 7.297, "c": 15.43}, "sites": [["Rb", "4b", "1/3", "2/3", 0], ["Rb", "6c", 0.2766, 0, 0.1419], ["Rb", "6c", 0.4114, 0, 0.7958], ["Sn", "2a", 0, 0, 0.4188], ["O", "2a", 0, 0, 0.2888], ["O", "4b", "1/3", "2/3", 0.1851], ["O", "6c", 0.256, 0, 0.9602]], "relaxed_in": "r²SCAN+rVV10", "before_relaxation": {"source": "a calculated one from the Materials Project", "space_group": "P6_3cm", "cell": {"a": 7.549, "c": 15.73}, "sites": [["Rb", "4b", "1/3", "2/3", 0], ["Rb", "6c", 0.2826, 0, 0.1444], ["Rb", "6c", 0.3955, 0, 0.7964], ["Sn", "2a", 0, 0, 0.4233], ["O", "2a", 0, 0, 0.2934], ["O", "4b", "1/3", "2/3", 0.1876], ["O", "6c", 0.2528, 0, 0.964]]}}, "notes_on_the_results": {"notes": ["No moments survive from a start with parallel spins.", "The band gap is direct, at Γ. The valence bands are as high at a point near k = (0.11, 0, 0), to within 0.01 eV. Here k is in the reciprocal axes of the conventional cell."], "on_the_method": {"known_error": "On compounds with a large volume per atom in our tests, it missed measured formation enthalpies by 0.06 eV per atom and volumes by 1.7% on average. Its competing phases and elements may have used any of our builds. Put on one zero, their energies agreed within 0.13 meV per atom in nine of ten, but about one magnetic run in fifty ended in another state."}}, "run_times": {"relaxation_and_ground_state": ["The learned potential PET-MAD, first guess at the structure, which DFT may not use (30 atoms): 12 s on 4 vCPUs (AMD EPYC).", "r²SCAN+rVV10 single point, 2 runs (30 atoms): 12 s (18 k-points, spin-polarised) and 12 s (75 k-points) on 16 vCPUs (AMD EPYC).", "r²SCAN+rVV10 single point (30 atoms, 18 k-points): 14 s on 4 vCPUs (AMD EPYC).", "r²SCAN+rVV10 relaxation (30 atoms, 18 k-points, 6 steps): 15 s on 16 vCPUs (AMD EPYC).", "r²SCAN+rVV10 single point with band energies, 2 runs (30 atoms, 32 k-points): 12 s (bands at 16 k-points) and 19 s (bands at 26 k-points) on 16 vCPUs (AMD EPYC).", "r²SCAN+rVV10+SOC single point with band energies (30 atoms, 18 k-points, bands at 9 k-points): 24 s on 16 vCPUs (AMD EPYC).", "Together these used 27 vCPU-minutes."]}}